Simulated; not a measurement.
{"formula": "Na2BaH4", "space_group": "Cmcm", "property": "effective masses", "method": {"name": "r²SCAN+rVV10 without spin–orbit coupling or phonons, as the bare bands' conductivity masses, averaged over each edge's carriers at 300 K", "program": "The DFT code and BoltzTraP2 26.3.1", "known_error": "In our tests against HSE06 with spin–orbit coupling, r²SCAN's mean masses were 8% off for the electrons of 12 semiconductors and 13% off for the holes of nine, which were mostly too light."}, "notes": ["A carrier's mass is the harmonic mean over directions.", "The distance to the next band is the least at one k-point, among the states within 0.1 eV of the edge.", "Spin–orbit coupling splits a degenerate valence top, and can make the holes' density-of-states mass lighter.", "Coordinates of k are in the reciprocal axes of the conventional cell.", "The remaining notes are on the crystal's structure and ground state.", "The gap in r²SCAN+rVV10 is typically 20 to 30% too narrow, by our tests."], "structure": {"cell": {"a": 3.686, "b": 11.142, "c": 11.145}, "sites": [["Na", "8f", 0, 0.3648, 0.064], ["Ba", "4c", 0, 0.1056, 0.25], ["H", "4a", 0, 0, 0], ["H", "4c", 0, 0.4373, 0.25], ["H", "8f", 0, 0.2825, 0.6171]], "relaxed_in": "r²SCAN+rVV10", "starting_structure": "a calculated one from the Alexandria database"}, "values": {"electron_mass_mₑ": 0.81, "electron_masses_by_direction_mₑ": {"along a": 0.42, "along b": 0.85, "along c": 5.4}, "electron_density_of_states_mass_mₑ": 1.3, "effective_density_of_conduction_states_at_300_K_per_cm3": 3.6e+19, "conduction_bottom_at": "Γ", "distance_to_the_next_conduction_band_eV": 0.0, "hole_mass_mₑ": 2.1, "hole_masses_by_direction_mₑ": {"along a": 1.4, "along b": 1.7, "along c": 11}, "hole_density_of_states_mass_mₑ": 4.5, "effective_density_of_valence_states_at_300_K_per_cm3": 2.4e+20, "valence_top_at": "zone-boundary point k = (0, 0, 0.5)", "distance_to_the_next_valence_band_eV": 0.0}, "ground_state": {"method": "r²SCAN+rVV10", "program": "dft", "energy_above_hull_meV_per_atom": 64, "magnetic_order": "none"}, "notes_on_the_results": {"notes": ["Two bands meet at the valence top, to within 5 meV."]}, "run_times": {"this_property": ["r²SCAN+rVV10 single point with band energies, 5 runs (14 atoms, 48 k-points): from 5 s (bands at 54 k-points) to 17 s (bands at 320 k-points) on 16 vCPUs (Intel Xeon), summing to 50 s.", "r²SCAN+rVV10 single point with band energies, 2 runs (14 atoms, 48 k-points): 9 s (bands at 1 k-point) and 12 s (bands at 28 k-points) on 4 vCPUs (Intel Xeon).", "BoltzTraP2, band interpolation and Boltzmann transport (14 atoms, 6 bands, 579 irreducible k-points): 28 s on 4 vCPUs (AMD EPYC).", "Together these used 17 vCPU-minutes."]}}